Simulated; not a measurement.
{"formula": "MgZrPt4Zn2", "space_group": "P4/mmm", "property": "Bader charges", "method": {"name": "r²SCAN, with Bader's analysis of the density", "program": "our DFT code", "known_error": "In our tests on over 100 crystals, our DFT code's and VASP's mean charges of an element differed by 0.01 e in the median, and by about 0.3 e at most, in perchlorates, where our DFT code's match a calculation with all the electrons."}, "notes": ["Sites are numbered by element in the order of the structure's list, and are given only where an element's atoms differ by 0.05 e or more.", "A Bader charge is not an oxidation state: in a salt it's usually smaller, and in an alloy it also counts how the atoms share the space.", "Our own script averages the atoms' charges, and gives any maximum of the density on a bond between two like atoms of a non-metal or metalloid to those atoms.", "Electrons between the atoms, as in an electride, count as an atom's unless the density has a maximum there.", "The values leave out spin–orbit coupling."], "values": {"mean_charges_e": {"Mg": 1.64, "Zr": 1.87, "Pt": -1.14, "Zn": 0.52}, "charges_of_unlike_sites_e": {"Zn1": 0.56, "Zn2": 0.47}, "mean_basin_volumes_Å3": {"Mg": 5.1, "Zr": 11.8, "Pt": 21.5, "Zn": 11.4}}, "structure": {"cell": {"a": 4.651, "c": 5.804}, "sites": [["Mg", "1a", 0, 0, 0], ["Zr", "1d", 0.5, 0.5, 0.5], ["Pt", "4i", 0, 0.5, 0.2428], ["Zn", "1b", 0, 0, 0.5], ["Zn", "1c", 0.5, 0.5, 0]], "relaxed_in": "r²SCAN", "starting_structure": "a calculated one from the Open Quantum Materials Database"}, "ground_state": {"method": "r²SCAN", "program": "our DFT code", "energy_above_hull_meV_per_atom": 38, "magnetic_order": "none"}, "run_times": {"this_property": ["Our DFT code, r²SCAN single point with Bader charges (8 atoms, 720 k-points): 25 s on 4 vCPUs (AMD EPYC)."]}}